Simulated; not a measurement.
{"step": "HCHO* → CH2* + O*", "covered_by": "Cl*, 10 in the cell, or 8.9 a nm²", "face": "Mo(110)", "about": "Part of a network of reactions for the thermal atomic layer deposition of Mo on itself. The slab was cut from the crystal at rev-vdW-DF2's lattice (a = 3.149 Å), and is 6.7 Å thick, with its lowest 50% of atoms held. In rev-vdW-DF2's tests of this slab with Cl, CO and an adatom, a finer k-mesh than the energies' moved an energy of adsorption by up to 0.03 eV (1.5%), a wider cell (where the site was the same) by 0.02 eV (0.8%), and more held layers by 0.02 eV (0.9%), where the percentages are of those energies' mean size. ", "method": "Plane-wave PAW DFT in our DFT code. rev-vdW-DF2 made the structures and vibrations, from starts that learned potentials proposed, and r²SCAN+rVV10, optB88-vdW and RPBE are single points on those structures. optB88-vdW is close kin to rev-vdW-DF2, so their agreement shows little. RPBE has no dispersion, so it binds large fragments too weakly, to the slab and to each other. A star marks what is adsorbed. Energies are electronic, with no zero-point energy unless they say so. PET-MAD ran with D3 dispersion. The slab is Mo64, with its lowest 32 atoms held, in a cell of 1.12 nm² by 22.5 Å, with a dipole correction. Its k-mesh is 2×2 shifted for structures and 3×3 for energies, which are extrapolated from a Gaussian smearing of 0.2 eV. Each energy had a search for lower electronic states. rev-vdW-DF2's also tested for a magnet, and the other methods have spin only where it found one. In a bond or a structure the slab's atoms are marked (s) and the layer's (l), and z is from the slab's highest atom under the layer alone. Atoms count as bonded within 1.22 times the sum of their covalent radii plus 0.1 Å, and hollows of different stacking aren't told apart. Wavenumbers are with the slab held still, so by the reduced mass the stretch of a bond to one of its atoms is too low, by up to about half where that atom is much the lighter. The layer is held still too, so the stretch of a heavy atom's bond to one of its light atoms can be several times too low. The layer's copies are spectators, and whatever the equation names is added to them. Every structure has that same count, which stay whole on the slab but are arranged anew, and its energy is taken against the layer alone, as its own search arranged it, which needn't be the lowest way. What is added can squeeze the spectators into the rest of a small cell, which can cost more than on a wide face at this coverage. Only a metal atom that is added, bare or in a complex, may bond to spectators, and not if one of its ligands is their like. Any other bond to one counts as another species, and so as another step. Whether such a layer would form, or last at a process's temperature, isn't tested here. Each reactant and product is at its lowest found, in a cell of its own with the whole layer.", "the_layer_alone_in_rev-vdW-DF2": {"copies_by_their_bonds": {"Cl to 3 Mo": 10}}, "search": "The learned potential PET-MAD began 18 scans and 40 guesses with the bonds half made, tried tops in 112 further arrangements of the spectators, and refined the lowest. DFT tried 3 of its lowest paths, and a lower one may exist. Moves between sites, of the spectators too, are taken to be faster than the step.", "known_errors": ["Against 15 barriers of small molecules on Ru, Rh, Ir and NiAl, derived from measurements (three are those of functionals that match molecular beams, one of them RPBE), the mean absolute error was 0.41 eV (46% of the mean size) in rev-vdW-DF2, 0.50 (55%) in r²SCAN+rVV10, 0.35 (39%) in optB88-vdW and 0.16 (18%) in RPBE. On average rev-vdW-DF2 put the 7 from the gas 0.56 eV (77%) too low, the 5 splittings on the surface 0.29 eV (31%) too low and the 3 recombinations 0.28 eV (22%) too high. In rev-vdW-DF2, 29 differences between them of over 0.2 eV (0.87 on average) were 58% off, and 86% had the right sign. So rev-vdW-DF2 missed our pass mark (0.2 eV and 25%, with differences under 50% off and 85% right in sign). RPBE met it. Trends between faces are barely tested. No measured case had a halogen, a precursor or a large ligand, or was on Mo or a silicide.", "That check is of clean faces. Among spectators only two values were checked, water's binding among O on Ru and CO's barrier to burning among O on Rh (with 0.44 of a layer, against the measured 0.5), and the mean absolute error was 0.18 eV (20% of the mean size) in rev-vdW-DF2, 0.33 (37%) in r²SCAN+rVV10, 0.18 (21%) in optB88-vdW and 0.27 (30%) in RPBE. These are too few for a pass.", "A lower arrangement may exist. A fragment that is no step's reactant has seldom had such a start.", "Of 161 random states and tops on covered faces, a search twice as long from another seed found one lower by over 0.1 eV for 29 (18%), by 1.12 eV at most, and only a higher one for 25. It found one for 1 of the 2 that had none.", "In 14 random cases with no spin in the narrower cells, VASP's r²SCAN+rVV10 gave the saddles' heights over their two ends within 0.008 eV of this program's on average (1.0% of their mean size), and 0.04 eV at worst."], "outcome": "The top is a saddle that was converged on DFT's forces, with a negative curvature along its mode. DFT relaxations from its two sides gave the structures before and after it. Those could stop at 0.05 eV/Å, so either may be a shelf and no true minimum.", "top_above_the_reactants_eV": {"covered": {"rev-vdW-DF2": 0.52, "r²SCAN+rVV10": 0.59, "optB88-vdW": 0.53, "RPBE": 0.61, "range": "0.09 eV, 16% of their mean size (0.07 eV without RPBE)"}, "clean": {"rev-vdW-DF2": 0.41, "r²SCAN+rVV10": 0.47, "optB88-vdW": 0.39, "RPBE": 0.42}}, "top_above_the_free_molecule_eV": {"covered": {"rev-vdW-DF2": -0.16, "r²SCAN+rVV10": -0.37, "optB88-vdW": -0.1, "RPBE": 1.18, "range": "1.55 eV, 343% of their mean size (0.27 eV without RPBE)", "signs": "differ, but only by RPBE's"}, "clean": {"rev-vdW-DF2": -1.98, "r²SCAN+rVV10": -2.21, "optB88-vdW": -1.94, "RPBE": -1.14}}, "top_above_the_products_eV": {"covered": {"rev-vdW-DF2": 1.91, "r²SCAN+rVV10": 2.22, "optB88-vdW": 1.79, "RPBE": 1.76, "range": "0.46 eV, 24% of their mean size (0.43 eV without RPBE)"}, "clean": {"rev-vdW-DF2": 1.94, "r²SCAN+rVV10": 2.12, "optB88-vdW": 1.93, "RPBE": 1.92}}, "reaction_energy_eV": {"covered": {"rev-vdW-DF2": -1.38, "r²SCAN+rVV10": -1.63, "optB88-vdW": -1.26, "RPBE": -1.15, "range": "0.48 eV, 35% of their mean size (0.37 eV without RPBE)", "signs": "agree"}, "clean": {"rev-vdW-DF2": -1.52, "r²SCAN+rVV10": -1.65, "optB88-vdW": -1.54, "RPBE": -1.5}}, "rise_of_the_top_from_the_clean_face_eV": {"rev-vdW-DF2": 1.82, "r²SCAN+rVV10": 1.84, "optB88-vdW": 1.84, "RPBE": 2.33, "range": "0.51 eV, 26% of their mean size (0.02 eV without RPBE)", "signs": "agree"}, "rates": {"about": "By transition-state theory, at kT/h over the highest in free energy of the top and the two sides, with no tunnelling, diffusion or count of equivalent paths. Where two fragments meet, a constant is per site, and is to be multiplied by both coverages. The adsorbate's atoms vibrate harmonically on a rigid slab, with imaginary modes and those under 50 cm⁻¹ raised to that, which understates the entropy of what is loosely bound. They leave out the layer's own vibrations and the entropy of its arrangements.", "°C": [200, 300, 400], "forward": {"rev-vdW-DF2_zero_point_change_to_the_top_eV": -0.06, "rev-vdW-DF2_prefactor_over_the_top_at_300_°C_per_s": "7.4e+12", "log10_rate_constant_per_s": {"rev-vdW-DF2": [7.9, 8.8, 9.5], "r²SCAN+rVV10": [7.2, 8.2, 9.0], "optB88-vdW": [7.8, 8.8, 9.4], "RPBE": [7.0, 8.0, 8.8], "range": [0.9, 0.8, 0.7], "range_without_RPBE": [0.7, 0.6, 0.5]}}, "backward": {"rev-vdW-DF2_zero_point_change_to_the_top_eV": 0.04, "rev-vdW-DF2_prefactor_over_the_top_at_300_°C_per_s": "6.8e+12", "log10_rate_constant_per_s": {"rev-vdW-DF2": [-7.9, -4.3, -1.7], "r²SCAN+rVV10": [-11.2, -7.0, -4.1], "optB88-vdW": [-6.7, -3.2, -0.8], "RPBE": [-6.4, -3.0, -0.6], "range": [4.8, 4.0, 3.5], "range_without_RPBE": [4.5, 3.8, 3.3]}}, "from_the_gas": {"about": "Of an ideal gas that is trapped at every collision, and then either leaves or takes this step, on 15 sites a nm². It assumes a free way to where the path begins, which may be a ready hole in the layer, so the real chance may be orders of magnitude lower.", "collisions_per_site_and_s_at_10_Pa": [15000.0, 13000.0, 12000.0], "log10_chance_per_collision_if_the_way_in_is_free": {"rev-vdW-DF2": [-3.3, -3.5, -3.5], "r²SCAN+rVV10": [-1.1, -1.6, -2.0], "optB88-vdW": [-3.9, -4.0, -4.0], "RPBE": [-17.6, -15.3, -13.6], "range": [16.5, 13.7, 11.6], "range_without_RPBE": [2.8, 2.4, 2.0]}}}, "in_rev-vdW-DF2": {"apart": {"HCHO*": "C to 1 Mo; O to 3 Mo", "CH2*": "C to 4 Mo; H to 1 Mo", "O*": "O to 3 Mo"}, "along_the_path": {"before": {"eV_against_the_top_on_the_structures_mesh": -0.34, "parting_C1–O4_Å": 1.42, "bonded": "C to 2 Mo; O to 2 Mo"}, "top": {"eV_against_the_top_on_the_structures_mesh": 0.0, "parting_C1–O4_Å": 1.82, "bonded": "C to 2 Mo; O to 3 Mo"}, "after": {"eV_against_the_top_on_the_structures_mesh": -1.07, "parting_C1–O4_Å": 2.56, "bonded": "C to 2 Mo; O to 3 Mo"}}, "at_the_top": {"bonds_to_the_slab_Å": {"C1–Mo(s)": [2.18, 2.38], "O4–Mo(s)": [2.06, 2.09, 2.21]}, "own_bonds_Å": {"C1–H2": 1.1, "C1–H3": 1.1}, "bader_charge_e": -1.09, "bader_charges_e": {"C1": -0.26, "H2": 0.07, "H3": 0.07, "O4": -0.97}, "work_function_eV": {"the_layer_alone": 4.63, "with_it": 4.45}, "wavenumbers_cm-1": "510i 275 301 373 459 483 608 838 1033 1345 2980 3046", "to_the_nearest_spectators_Å": ["H2–Cl(l) 2.52", "H3–Cl(l) 2.52", "O4–Cl(l) 2.97"], "structure_Å": "C1 0.00 0.00 1.80; H2 0.44 -0.88 2.29; H3 -0.50 0.62 2.56; O4 -1.37 -0.99 1.14; Mo(s) -1.24 0.66 -0.12; Mo(s) 1.30 0.75 0.22; Mo(s) -0.23 -1.94 -0.29; Mo(s) -2.93 -1.92 -0.13; Cl(l) 1.39 -3.05 1.43; Cl(l) -2.61 1.69 1.71; Cl(l) -4.28 -1.02 1.71"}}, "notes": ["In RPBE the reactant lies above the free molecule at this structure, so barriers and rates from that state mean little there."], "doubts": ["The barrier to getting through the layer from the gas has no estimate here, and may be what limits this step."], "run_times": ["a search for a fragment's layers with the learned potential PET-MAD (80 atoms): 1,005 s on 16 vCPUs (AMD EPYC).", "anneals by molecular dynamics, and relaxations with a learned potential, and not DFT (74 atoms): 76 s on one shared H100.", "relaxations with a learned potential, and not DFT (74 atoms): 2 s on one shared H100.", "rev-vdW-DF2 relaxation of a slab in our DFT code, 5 runs (74 atoms): 46 to 132 s each on 16 vCPUs (AMD EPYC).", "rev-vdW-DF2 single point on a slab in our DFT code, with a search for lower electronic states, 3 runs (74 to 78 atoms): 24 to 663 s each on 16 vCPUs (AMD EPYC, Intel Xeon).", "a search for a fragment's poses with the learned potential PET-MAD (68 atoms): 79 s on 16 vCPUs (AMD EPYC).", "a search for a step's saddles with the learned potential PET-MAD, 2 runs (68 to 78 atoms): 536 to 1,567 s each on 16 vCPUs (AMD EPYC, Intel Xeon).", "a search for a fragment's poses among spectators with the learned potential PET-MAD (78 atoms): 330 s on 16 vCPUs (AMD EPYC).", "rev-vdW-DF2 search for a saddle and its ends in our DFT code, with the learned potential PET-MAD choosing the steps (78 atoms): 1,897 s on 16 vCPUs (Intel Xeon).", "r²SCAN+rVV10 single point on a slab in our DFT code, with a search for lower electronic states, 2 runs (74 to 78 atoms): 142 to 430 s each on 16 vCPUs (AMD EPYC, Intel Xeon).", "optB88-vdW single point on a slab in our DFT code, with a search for lower electronic states, 2 runs (74 to 78 atoms): 40 to 74 s each on 16 vCPUs (AMD EPYC).", "RPBE single point on a slab in our DFT code, with a search for lower electronic states, 2 runs (74 to 78 atoms): 28 to 38 s each on 16 vCPUs (AMD EPYC).", "rev-vdW-DF2 force constants of an adsorbate by finite differences in our DFT code (78 atoms): 504 s on 16 vCPUs (Intel Xeon)."]}